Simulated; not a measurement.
{"formula": "YAl2Si2", "space_group": "P-3m1", "property": "surface energy and work function", "of": {"face": "(1 0 -1 0)", "terminations": ["Y, with AlSi at 1.21 Å beneath it as cut", "AlSi, with AlSi at 1.21 Å beneath it as cut"]}, "method": {"name": "r²SCAN on a slab", "program": "dft", "known_error": "In our r²SCAN tests, work functions were 0.2 eV too low on average and up to 0.7 (37 faces of 16 crystals), and five elements' mean surface energies within 21% of measurement; compounds' are untested."}, "notes": ["The surface stress is rough: in our test on one face of a metal, it went from 0.8 to 1.9 N/m with the mesh and the thickness.", "The cut breaks 10.8 Y–Al (3.38 Å), 10.8 Y–Si (2.97 Å) and 7.2 Al–Si (2.50 Å) bonds per nm², besides 3.6 Al–Al (3.06 Å) contacts, for the two new faces together.", "The slab's two sides differ, so its energy and stress are their means, and any pair of numbers is in the order of the terminations.", "The slab is bare and stoichiometric. A learned potential (PET-OMat) chose its cut and starting positions, from which r²SCAN relaxed it, with its middle held. A reconstruction may have been missed, and no other thickness was tried."], "values": {"mean_surface_energy_J_per_m2": 1.15, "work_function_eV": [2.74, 4.71], "mean_tensile_surface_stress_averaged_over_directions_N_per_m": 0.6, "outer_atoms_move_out_from_slab_middle_A": [{"Y": -0.27}, {"Al": -0.42, "Si": 0.07}]}, "structure": {"cell": {"a": 4.179, "c": 6.619}, "sites": [["Y", "1a", 0, 0, 0], ["Al", "2d", "1/3", "2/3", 0.3578], ["Si", "2d", "1/3", "2/3", 0.7384]], "relaxed_in": "r²SCAN", "starting_structure": "a measured one from the Crystallography Open Database", "slab": {"atoms": 20, "thickness_A": 14.5, "surface_cell": {"a": 4.18, "b": 6.62, "gamma": 90.0}}}, "ground_state": {"method": "r²SCAN", "program": "dft", "energy_above_hull_meV_per_atom": 0, "magnetic_order": "none"}, "notes_on_the_results": {"notes": ["Another cut of this face gives 1.25 J/m²."]}, "run_times": {"this_property": ["The learned potential PET-OMat, first guess at the structure, which DFT may not use (5 atoms): 7 s on 4 vCPUs (AMD EPYC).", "The learned potential PET-OMat, screening and relaxations of candidate slabs, 3 runs (at most 112 atoms): from 18 s (1 face) to 2.0 min (12 faces) on 16 vCPUs, summing to 2.9 min.", "r²SCAN relaxation in a fixed cell, 4 runs (cell with vacuum): from 7 s (10 atoms, 81 k-points, 5 steps) to 47 s (40 atoms, 25 k-points, 5 steps) on 16 vCPUs, summing to 1.9 min.", "r²SCAN single point, 4 runs: from 17 s (10 atoms, 882 k-points) to 31 s (40 atoms, 49 k-points, cell with vacuum) on 16 vCPUs (AMD EPYC), summing to 95 s.", "r²SCAN single point, 4 runs: from 11 s (10 atoms, 169 k-points, cell with vacuum) to 44 s (5 atoms, 2,106 k-points) on 4 vCPUs (AMD EPYC), summing to 1.8 min.", "Together these used 1.8 vCPU-hours.", "These runs were for 4 cuts of its faces together."]}}